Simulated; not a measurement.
{"formula": "La3MgO", "space_group": "Imm2", "property": "Bader charges", "method": {"name": "r²SCAN+rVV10, with Bader's analysis of the density", "program": "our DFT code", "known_error": "In our tests on over 100 crystals, our DFT code's and VASP's mean charges of an element differed by 0.01 e in the median, and by about 0.3 e at most, in perchlorates, where our DFT code's match a calculation with all the electrons."}, "notes": ["Sites are numbered by element in the order of the structure's list, and are given only where an element's atoms differ by 0.05 e or more.", "A Bader charge is not an oxidation state: in a salt it's usually smaller, and in an alloy it also counts how the atoms share the space.", "Our own script averages the atoms' charges, and gives any maximum of the density on a bond between two like atoms of a non-metal or metalloid to those atoms.", "Electrons between the atoms, as in an electride, count as an atom's unless the density has a maximum there."], "structure": {"cell": {"a": 4.266, "b": 5.499, "c": 12.25}, "sites": [["La", "2a", 0, 0, 0], ["La", "2a", 0, 0, 0.4379], ["La", "2b", 0, 0.5, 0.2097], ["Mg", "2b", 0, 0.5, 0.7119], ["O", "2b", 0, 0.5, 0.019]], "relaxed_in": "r²SCAN+rVV10", "starting_structure": "a calculated one from the Alexandria database"}, "values": {"mean_charges_e": {"La": 0.79, "Mg": -0.95, "O": -1.42}, "charges_of_unlike_sites_e": {"La1": 0.55, "La2": 0.82, "La3": 1.0}, "mean_basin_volumes_Å3": {"La": 31.7, "Mg": 34.9, "O": 13.5}}, "ground_state": {"method": "r²SCAN+rVV10", "program": "our DFT code", "energy_above_hull_meV_per_atom": 105, "magnetic_order": "none"}, "notes_on_the_results": {"notes": ["The remaining notes are on the crystal's structure and ground state.", "The crystal lies 105 meV per atom above another structure of this formula, one from Alexandria in space group Pm-3m."]}, "run_times": {"this_property": ["Our DFT code, r²SCAN+rVV10 single point with Bader charges (5 atoms, 576 k-points): 27 s on 4 vCPUs (AMD EPYC)."]}}